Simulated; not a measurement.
{"formula": "C2H7N7O", "space_group": "P2_1/c", "property": "relaxed structure and formation energy", "method": {"name": "r²SCAN+rVV10", "program": "dft", "known_error": "On molecular and organic crystals with hydrogen in our tests, none with a Hubbard U, it put 14 formation energies 0.1 eV per atom below their measured enthalpies, and made volumes 5% too small, on average. Its competing phases and elements may have used any of our builds. Put on one zero, their energies agreed within 0.13 meV per atom in nine of ten, but about one magnetic run in fifty ended in another state."}, "notes": ["A learned potential took the relaxation's first steps, and DFT finished it. No distortion of lower symmetry was looked for, except any that an order of spins or orbitals brings, so the crystal may be unstable against one.", "The hull is built from a list of measured and predicted phases of these elements, in the same method. Most of those were relaxed by a learned potential and then loosely by DFT, which in a few left the potential's cell as it was.", "The formation energy leaves out zero-point energy, which matters with so much hydrogen, and in our tests those of compounds rich in N–H bonds lay 0.06 to 0.19 eV per atom below their measured enthalpies.", "The cohesive energy is relative to free atoms, and not to free molecules.", "An organic compound can lie far above the hull and still keep, since its bonds change only over high barriers.", "The groups are judged by their atoms' distances, and leave out bonds to metals.", "A label such as C1 counts that element's sites, in the structure's order.", "The formation energy is relative to graphite, H₂ molecules, O₂ molecules and N₂ molecules.", "Our list of phases has no other structure of this formula, so none was compared.", "In a crystal of molecules, the gap in r²SCAN+rVV10 was typically 35 to 45% narrower than by G₀W₀ in our tests."], "structure": {"cell": {"a": 3.435, "b": 17.31, "c": 9.648, "beta": 99.29}, "sites": [["C", "4e", 0.1354, 0.1548, 0.0766], ["C", "4e", 0.3409, 0.0327, 0.6724], ["H", "4e", 0.0926, 0.0635, 0.4575], ["H", "4e", 0.0614, 0.5539, 0.3588], ["H", "4e", 0.0534, 0.6927, 0.6227], ["H", "4e", 0.1772, 0.5723, 0.5408], ["H", "4e", 0.2287, 0.2409, 0.4911], ["H", "4e", 0.4586, 0.2259, 0.2171], ["H", "4e", 0.4467, 0.1302, 0.2659], ["O", "4e", 0.2274, 0.5364, 0.1841], ["N", "4e", 0.0101, 0.584, 0.445], ["N", "4e", 0.1032, 0.2059, 0.9729], ["N", "4e", 0.2703, 0.0763, 0.5533], ["N", "4e", 0.3149, 0.1746, 0.2067], ["N", "4e", 0.4288, 0.1465, 0.5796], ["N", "4e", 0.4055, 0.6464, 0.7902], ["N", "4e", 0.4493, 0.578, 0.7288]], "relaxed_in": "r²SCAN+rVV10", "before_relaxation": {"source": "a calculated one from the Materials Cloud three-dimensional crystals database, as copied in the data set Massive Atomic Diversity", "space_group": "P2_1/c", "cell": {"a": 3.639, "b": 17.293, "c": 9.724, "beta": 102.3}, "sites": [["C", "4e", 0.117, 0.1548, 0.0786], ["C", "4e", 0.3313, 0.0324, 0.6724], ["H", "4e", 0.0602, 0.0645, 0.4554], ["H", "4e", 0.0836, 0.5558, 0.355], ["H", "4e", 0.0915, 0.6942, 0.6215], ["H", "4e", 0.2039, 0.5727, 0.5415], ["H", "4e", 0.2098, 0.2406, 0.4947], ["H", "4e", 0.4481, 0.2254, 0.2211], ["H", "4e", 0.4513, 0.1276, 0.2662], ["O", "4e", 0.2279, 0.5376, 0.1819], ["N", "4e", 0.0397, 0.5852, 0.4424], ["N", "4e", 0.0806, 0.2061, 0.9747], ["N", "4e", 0.2426, 0.0778, 0.555], ["N", "4e", 0.3142, 0.1731, 0.2087], ["N", "4e", 0.3945, 0.1478, 0.5844], ["N", "4e", 0.4275, 0.6463, 0.785], ["N", "4e", 0.4561, 0.5769, 0.7268]]}}, "values": {"formation_energy_eV_per_atom": -0.262, "energy_above_hull_meV_per_atom": 112, "cohesive_energy_eV_per_atom": 4.27, "band_gap_eV": 4.38, "gap_is_direct": false, "least_direct_gap_eV": 4.49, "density_g_per_cm3": 1.7, "volume_Å3_per_atom": 8.33, "magnetic_order": "none", "covalent_groups_of_non_metals_per_formula_unit": {"CH6N3": 1, "CHN4O": 1}, "dimensions_of_bonding": 0, "is_polar": false, "nearest_neighbours_Å": {"H–N": 1.01, "C–O": 1.27, "N–N": 1.29, "C–N": 1.33}, "neighbours": {"C1": "3 N (2 at 1.33 and 1 at 1.35 Å)", "C2": "1 O at 1.27 Å and 2 N at 1.35 and 1.36 Å", "H1": "1 N at 1.05 Å, facing 1 O at 1.68 Å (N–H···O 173°)", "H2 and H7": "1 N at 1.02 Å, facing 1 O at 1.89 to 1.99 Å (N–H···O 158 to 159°)", "H3": "1 N at 1.02 Å, facing 1 N at 2.02 Å (N–H···N 167°)", "H4 and H5": "1 N at 1.02 to 1.03 Å, facing 1 N at 1.90 to 1.92 Å (N–H···N 163 to 165°)", "H6": "1 N at 1.01 Å, facing 1 N at 2.26 Å (N–H···N 162°)", "O": "1 C at 1.27 Å", "N1, N2 and N4": "2 H at 1.01 to 1.03 Å (116 to 120° apart) and 1 C at 1.33 to 1.35 Å", "N3": "1 H at 1.05 Å, 1 N at 1.34 Å and 1 C at 1.36 Å (N–N–C 109°)", "N5 and N6": "2 N at 1.29 to 1.34 Å (106 to 112° apart)", "N7": "1 N at 1.34 Å and 1 C at 1.35 Å (N–N–C 107°)"}, "lowest_mixture_of_other_formulas": [{"formula": "C3H6N6", "space_group": "P2_1/c", "share_of_atoms": 0.441, "formation_energy_eV_per_atom": -0.23}, {"formula": "NH4CH2O2N", "space_group": "Ibam", "share_of_atoms": 0.324, "formation_energy_eV_per_atom": -0.731, "structure_is_from": "the Materials Project"}, {"formula": "N2", "space_group": "P4_2/mnm", "share_of_atoms": 0.157, "formation_energy_eV_per_atom": -0.047, "structure_is_from": "the Materials Project"}, {"formula": "NH3", "space_group": "P2_13", "share_of_atoms": 0.078, "formation_energy_eV_per_atom": -0.365, "structure_is_from": "the Materials Project"}], "energy_above_that_mixture_meV_per_atom": 112}, "notes_on_the_results": {"notes": ["The strongest bonds, judged by their lengths, form separate CH₆N₃ and CHON₄ groups, and the shortest contact between those is H–O at 1.68 Å. That joins two of one kind of part, and not parts of different kinds. Between atoms other than H it is O–N at 2.72 Å.", "No moments survive from a start with parallel spins.", "The band gap is indirect, from Γ to the zone-boundary point k = (0.5, 0.5, 0). The least direct gap lies at the zone-boundary point k = (0.5, 0, 0). Here k is in the reciprocal axes of the conventional cell."]}, "run_times": {"relaxation_and_ground_state": ["The learned potential PET-MAD, first guess at the structure, which DFT may not use (68 atoms): 28 s on 4 vCPUs (Intel Xeon).", "r²SCAN+rVV10 single point (68 atoms, 16 k-points, spin-polarised): 12 s on 16 vCPUs (AMD EPYC).", "r²SCAN+rVV10 relaxation, 2 runs (68 atoms): 21 s (80 k-points, 2 steps) and 22 s (16 k-points, 13 steps) on 16 vCPUs (AMD EPYC).", "r²SCAN+rVV10 single point with band energies, 2 runs (68 atoms, 20 k-points): 10 s (bands at 16 k-points) and 16 s (bands at 40 k-points) on 16 vCPUs (AMD EPYC).", "Together these used 23 vCPU-minutes."]}}